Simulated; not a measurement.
{"material": "β-Al₁.₅In₀.₅O₃/β-Ga₂O₃ on β-AlGaO₃(010)", "family": "junctions of β-Ga₂O₃'s alloys", "design": {"substrate": "beta-AlGaO3", "face": "010", "first": "beta-Al1.5In0.5O3", "second": "beta-Ga2O3"}, "junction": "β-Al₁.₅In₀.₅O₃/β-Ga₂O₃ on β-AlGaO₃(010)", "structure": "β-gallia", "substrate": "β-AlGaO₃", "face": "(010)", "method": {"program": "dft", "version": "0.2.0 for most permittivities and relaxations of superlattices", "settings": "PAW at 520 eV. Each layer is relaxed in r²SCAN as a strained bulk crystal. Its band edges are those of a dielectric-dependent hybrid, which is PBE0 with its share of exact exchange set once to the inverse of the layer's electronic permittivity in r²SCAN. r²SCAN adds the shifts from a finer k-mesh and from spin–orbit coupling. The potentials at the atoms of an r²SCAN superlattice line up the two layers, whose middles are held while the interfaces relax, and the barriers are the mean of its two interfaces'."}, "check_against_measurements": {"summary": "The barrier for electrons was compared with 10 measured junctions of β-(Al,Ga)₂O₃ on β-Ga₂O₃ (Bhuiyan et al., 2020, 2021 and 2023; Wakabayashi et al., 2018), each a valence offset from photoemission plus measured gaps, with up to 52% Al, which was rounded to eighths. Its mean error was 0.07 eV in a value and 0.12 eV in a change between two junctions, but nine of the ten come from one laboratory and are uncertain by 0.15 to 0.2 eV, and four are on (100), which isn't offered here since its calculated value depends by up to 0.2 eV on where the alloy's cell is cut. The barrier for holes, on which the type of alignment rests, failed its check, and the face's effect, alloys with In or more Al, other substrates and the gaps are unchecked.", "properties": {"barrier for electrons": {"bar": "met", "least_change_taken_as_resolved": "0.2 eV"}}, "failed": {"barrier for holes": "an error in a change of 0.133 eV, against a bar of 0.06 and 0.125 for predicting no change"}}, "warnings": "An alloy is one small ordered cell, the interfaces are undoped, and the atoms don't vibrate. Whether a layer could be grown, or would relax its strain, separate or take another structure, is untested.", "definitions": "The barrier for electrons is the second layer's conduction edge less the first's, and that for holes is the first's valence edge less the second's. Of the four methods, the last is the result, and the only one that the check against measurements speaks of. The substrate only sets the lattice in the plane. Strain is positive under tension, against a lattice that in an alloy is interpolated linearly between calculated ones.", "barriers_from_the_first_layer_into_the_second_eV": {"r²SCAN": {"electrons": -0.723, "holes": 0.108}, "HSE06": {"electrons": -0.593, "holes": 0.075}, "dielectric-dependent hybrid": {"electrons": -0.746, "holes": -0.228}, "that hybrid with spin–orbit coupling": {"electrons": -0.747, "holes": -0.229}}, "calculated_alignment": "straddling (type I)", "layers": [{"material": "β-Al₁.₅In₀.₅O₃", "is_an_ordered_model_of_an_alloy": true, "strains_along_the_cell_vectors_in_the_plane_percent": [-1.0, -2.05], "principal_strains_in_the_plane_percent": [-2.68, -0.74], "strain_along_the_growth_percent": 1.75, "mean_bonds_A": {"In–O": 2.123, "Al–O": 1.959, "Al–O in tetrahedra": 1.766}, "electronic_permittivity_r2scan": 3.22, "share_of_exact_exchange": 0.311, "orbitals_of_the_edges_r2scan": {"valence": {"O 2p": 0.968, "Al 3p": 0.02}, "conduction": {"O 2s": 0.29, "O 2p": 0.094, "In 5s": 0.297, "In 5p": 0.022, "Al 3s": 0.289, "Al 3p": 0.008}}, "gap_eV": {"r²SCAN": 3.804, "HSE06": 4.858, "dielectric-dependent hybrid": 6.208, "that hybrid with spin–orbit coupling": 6.21}, "structure_before_relaxing_A": {"symbols": ["O", "O", "O", "O", "O", "O", "O", "O", "O", "O", "O", "O", "In", "In", "Al", "Al", "Al", "Al", "Al", "Al"], "cell": [[5.714, 0.0, 0.0], [-2.896094, 11.677226, 0.0], [0.0, 0.0, 3.06671]], "positions": [[0.150684, 1.926742, 0.0], [2.715958, 2.02016, 0.0], [0.032035, 5.791904, 0.0], [2.78587, 5.885322, 0.0], [0.101948, 9.657066, 0.0], [2.667221, 9.750483, 0.0], [4.233918, 0.046709, 1.533355], [1.549995, 3.818453, 1.533355], [4.115268, 3.911871, 1.533355], [-1.297363, 7.765355, 1.533355], [1.267911, 7.858773, 1.533355], [-1.416012, 11.630517, 1.533355], [2.935132, 3.970257, 0.0], [-0.117226, 7.706969, 0.0], [1.330821, 1.868356, 1.533355], [1.487085, 9.80887, 1.533355], [4.281982, 1.05095, 0.0], [-1.464076, 10.626275, 0.0], [-0.016029, 4.787663, 1.533355], [2.833934, 6.889563, 1.533355]]}, "structure_after_relaxing_A": {"symbols": ["O", "O", "O", "O", "O", "O", "O", "O", "O", "O", "O", "O", "In", "In", "Al", "Al", "Al", "Al", "Al", "Al"], "cell": [[5.714, 0.0, 0.0], [-2.896094, 11.677226, 0.0], [0.0, 0.0, 3.087971]], "positions": [[0.146644, 1.73918, 0.0], [2.671126, 1.804093, 0.0], [0.066295, 5.582019, 0.0], [2.751611, 6.095207, 0.0], [0.146779, 9.873133, 0.0], [2.671261, 9.938046, 0.0], [4.259117, 0.111905, 1.543985], [1.399385, 3.63595, 1.543985], [4.23399, 3.84569, 1.543985], [-1.416084, 7.831536, 1.543985], [1.418521, 8.041276, 1.543985], [-1.441211, 11.565321, 1.543985], [2.877002, 3.947774, 0.0], [-0.059096, 7.729451, 0.0], [1.27219, 1.703858, 1.543985], [1.545716, 9.973368, 1.543985], [4.266195, 0.977439, 0.0], [-1.44829, 10.699787, 0.0], [0.001074, 4.697208, 1.543985], [2.816831, 6.980017, 1.543985]]}}, {"material": "β-Ga₂O₃", "is_an_ordered_model_of_an_alloy": false, "strains_along_the_cell_vectors_in_the_plane_percent": [-1.64, -1.82], "principal_strains_in_the_plane_percent": [-1.89, -1.61], "strain_along_the_growth_percent": 1.13, "mean_bonds_A": {"Ga–O": 1.986, "Ga–O in tetrahedra": 1.833}, "electronic_permittivity_r2scan": 3.74, "share_of_exact_exchange": 0.267, "orbitals_of_the_edges_r2scan": {"valence": {"O 2p": 0.985, "Ga 3d": 0.013}, "conduction": {"O 2s": 0.325, "O 2p": 0.012, "Ga 4s": 0.657, "Ga 4p": 0.005}}, "gap_eV": {"r²SCAN": 3.189, "HSE06": 4.34, "dielectric-dependent hybrid": 5.233, "that hybrid with spin–orbit coupling": 5.234}, "structure_before_relaxing_A": {"symbols": ["O", "O", "O", "O", "O", "O", "O", "O", "O", "O", "O", "O", "Ga", "Ga", "Ga", "Ga", "Ga", "Ga", "Ga", "Ga"], "cell": [[5.714, 0.0, 0.0], [-2.896094, 11.677226, 0.0], [0.0, 0.0, 3.071416]], "positions": [[0.150684, 1.926742, 0.0], [2.715958, 2.02016, 0.0], [0.032035, 5.791904, 0.0], [2.78587, 5.885322, 0.0], [0.101948, 9.657066, 0.0], [2.667221, 9.750483, 0.0], [4.233918, 0.046709, 1.535708], [1.549995, 3.818453, 1.535708], [4.115268, 3.911871, 1.535708], [-1.297363, 7.765355, 1.535708], [1.267911, 7.858773, 1.535708], [-1.416012, 11.630517, 1.535708], [2.935132, 3.970257, 0.0], [-0.117226, 7.706969, 0.0], [1.330821, 1.868356, 1.535708], [1.487085, 9.80887, 1.535708], [4.281982, 1.05095, 0.0], [-1.464076, 10.626275, 0.0], [-0.016029, 4.787663, 1.535708], [2.833934, 6.889563, 1.535708]]}, "structure_after_relaxing_A": {"symbols": ["O", "O", "O", "O", "O", "O", "O", "O", "O", "O", "O", "O", "Ga", "Ga", "Ga", "Ga", "Ga", "Ga", "Ga", "Ga"], "cell": [[5.714, 0.0, 0.0], [-2.896094, 11.677226, 0.0], [0.0, 0.0, 3.073483]], "positions": [[0.141374, 1.946877, -0.0], [2.70448, 2.01182, -0.0], [0.015856, 5.795228, -0.0], [2.802049, 5.881997, -0.0], [0.113426, 9.665405, -0.0], [2.676532, 9.730349, -0.0], [4.250096, 0.043385, 1.536741], [1.561473, 3.826792, 1.536741], [4.124579, 3.891736, 1.536741], [-1.306673, 7.78549, 1.536741], [1.256432, 7.850433, 1.536741], [-1.432191, 11.633841, 1.536741], [2.944127, 3.973445, -0.0], [-0.126221, 7.703781, -0.0], [1.321826, 1.865168, 1.536741], [1.49608, 9.812058, 1.536741], [4.277087, 1.045911, -0.0], [-1.459182, 10.631315, 0.0], [-0.011134, 4.792702, 1.536741], [2.82904, 6.884524, 1.536741]]}}], "superlattice": {"thicknesses_A": {"β-Al₁.₅In₀.₅O₃": 10.8, "β-Ga₂O₃": 10.8}, "atoms_held": [2, 5, 9, 12, 16, 19, 22, 25, 29, 32, 36, 39, 44, 47, 50, 53, 58, 61, 64, 67, 71, 74, 78, 81, 85, 88, 93, 96, 100, 103, 107, 110, 113, 116, 121, 124, 127, 130, 135, 138], "structure_before_relaxing_A": {"symbols": ["O", "O", "O", "O", "O", "O", "O", "O", "O", "O", "O", "O", "O", "O", "O", "O", "O", "O", "O", "O", "O", "O", "O", "O", "O", "O", "O", "O", "O", "O", "O", "O", "O", "O", "O", "O", "O", "O", "O", "O", "O", "O", "In", "In", "In", "In", "In", "In", "In", "Al", "Al", "Al", "Al", "Al", "Al", "Al", "Al", "Al", "Al", "Al", "Al", "Al", "Al", "Al", "Al", "Al", "Al", "Al", "Al", "Al", "O", "O", "O", "O", "O", "O", "O", "O", "O", "O", "O", "O", "O", "O", "O", "O", "O", "O", "O", "O", "O", "O", "O", "O", "O", "O", "O", "O", "O", "O", "O", "O", "O", "O", "O", "O", "O", "O", "O", "O", "O", "O", "Ga", "Ga", "Ga", "Ga", "Ga", "Ga", "Ga", "Ga", "Ga", "Ga", "Ga", "Ga", "Ga", "Ga", "Ga", "Ga", "Ga", "Ga", "Ga", "Ga", "Ga", "Ga", "Ga", "Ga", "Ga", "Ga", "Ga", "Ga"], "cell": [[5.714, 0.0, 0.0], [-2.896094, 11.677226, 0.0], [0.0, 0.0, 21.565089]], "positions": [[0.146644, 1.73918, 0.0], [0.146644, 1.73918, 3.087971], [0.146644, 1.73918, 6.175942], [0.146644, 1.73918, 9.263913], [2.671126, 1.804093, 3.087971], [2.671126, 1.804093, 6.175942], [2.671126, 1.804093, 9.263913], [0.066295, 5.582019, 0.0], [0.066295, 5.582019, 3.087971], [0.066295, 5.582019, 6.175942], [0.066295, 5.582019, 9.263913], [2.751611, 6.095207, 3.087971], [2.751611, 6.095207, 6.175942], [2.751611, 6.095207, 9.263913], [0.146779, 9.873133, 0.0], [0.146779, 9.873133, 3.087971], [0.146779, 9.873133, 6.175942], [0.146779, 9.873133, 9.263913], [2.671261, 9.938046, 3.087971], [2.671261, 9.938046, 6.175942], [2.671261, 9.938046, 9.263913], [4.259117, 0.111905, 1.543985], [4.259117, 0.111905, 4.631956], [4.259117, 0.111905, 7.719927], [1.399385, 3.63595, 1.543985], [1.399385, 3.63595, 4.631956], [1.399385, 3.63595, 7.719927], [1.399385, 3.63595, 10.807898], [4.23399, 3.84569, 1.543985], [4.23399, 3.84569, 4.631956], [4.23399, 3.84569, 7.719927], [-1.416084, 7.831536, 1.543985], [-1.416084, 7.831536, 4.631956], [-1.416084, 7.831536, 7.719927], [-1.416084, 7.831536, 10.807898], [1.418521, 8.041276, 1.543985], [1.418521, 8.041276, 4.631956], [1.418521, 8.041276, 7.719927], [-1.441211, 11.565321, 1.543985], [-1.441211, 11.565321, 4.631956], [-1.441211, 11.565321, 7.719927], [-1.441211, 11.565321, 10.807898], [2.877002, 3.947774, 0.0], [2.877002, 3.947774, 3.087971], [2.877002, 3.947774, 6.175942], [2.877002, 3.947774, 9.263913], [-0.059096, 7.729451, 3.087971], [-0.059096, 7.729451, 6.175942], [-0.059096, 7.729451, 9.263913], [1.27219, 1.703858, 1.543985], [1.27219, 1.703858, 4.631956], [1.27219, 1.703858, 7.719927], [1.545716, 9.973368, 1.543985], [1.545716, 9.973368, 4.631956], [1.545716, 9.973368, 7.719927], [1.545716, 9.973368, 10.807898], [4.266195, 0.977439, 0.0], [4.266195, 0.977439, 3.087971], [4.266195, 0.977439, 6.175942], [4.266195, 0.977439, 9.263913], [-1.44829, 10.699787, 3.087971], [-1.44829, 10.699787, 6.175942], [-1.44829, 10.699787, 9.263913], [0.001074, 4.697208, 1.543985], [0.001074, 4.697208, 4.631956], [0.001074, 4.697208, 7.719927], [2.816831, 6.980017, 1.543985], [2.816831, 6.980017, 4.631956], [2.816831, 6.980017, 7.719927], [2.816831, 6.980017, 10.807898], [0.141374, 1.946877, 12.34464], [0.141374, 1.946877, 15.418123], [0.141374, 1.946877, 18.491606], [2.70448, 2.01182, 12.34464], [2.70448, 2.01182, 15.418123], [2.70448, 2.01182, 18.491606], [2.70448, 2.01182, 0.0], [0.015856, 5.795228, 12.34464], [0.015856, 5.795228, 15.418123], [0.015856, 5.795228, 18.491606], [2.802049, 5.881997, 12.34464], [2.802049, 5.881997, 15.418123], [2.802049, 5.881997, 18.491606], [2.802049, 5.881997, 0.0], [0.113426, 9.665405, 12.34464], [0.113426, 9.665405, 15.418123], [0.113426, 9.665405, 18.491606], [2.676532, 9.730349, 12.34464], [2.676532, 9.730349, 15.418123], [2.676532, 9.730349, 18.491606], [2.676532, 9.730349, 0.0], [4.250096, 0.043385, 10.807898], [4.250096, 0.043385, 13.881381], [4.250096, 0.043385, 16.954864], [4.250096, 0.043385, 20.028347], [1.561473, 3.826792, 13.881381], [1.561473, 3.826792, 16.954864], [1.561473, 3.826792, 20.028347], [4.124579, 3.891736, 10.807898], [4.124579, 3.891736, 13.881381], [4.124579, 3.891736, 16.954864], [4.124579, 3.891736, 20.028347], [-1.306673, 7.78549, 13.881381], [-1.306673, 7.78549, 16.954864], [-1.306673, 7.78549, 20.028347], [1.256432, 7.850433, 10.807898], [1.256432, 7.850433, 13.881381], [1.256432, 7.850433, 16.954864], [1.256432, 7.850433, 20.028347], [-1.432191, 11.633841, 13.881381], [-1.432191, 11.633841, 16.954864], [-1.432191, 11.633841, 20.028347], [2.944127, 3.973445, 12.34464], [2.944127, 3.973445, 15.418123], [2.944127, 3.973445, 18.491606], [-0.126221, 7.703781, 12.34464], [-0.126221, 7.703781, 15.418123], [-0.126221, 7.703781, 18.491606], [-0.126221, 7.703781, 0.0], [1.321826, 1.865168, 10.807898], [1.321826, 1.865168, 13.881381], [1.321826, 1.865168, 16.954864], [1.321826, 1.865168, 20.028347], [1.49608, 9.812058, 13.881381], [1.49608, 9.812058, 16.954864], [1.49608, 9.812058, 20.028347], [4.277087, 1.045911, 12.34464], [4.277087, 1.045911, 15.418123], [4.277087, 1.045911, 18.491606], [-1.459182, 10.631315, 12.34464], [-1.459182, 10.631315, 15.418123], [-1.459182, 10.631315, 18.491606], [-1.459182, 10.631315, 0.0], [-0.011134, 4.792702, 10.807898], [-0.011134, 4.792702, 13.881381], [-0.011134, 4.792702, 16.954864], [-0.011134, 4.792702, 20.028347], [2.82904, 6.884524, 13.881381], [2.82904, 6.884524, 16.954864], [2.82904, 6.884524, 20.028347]]}, "structure_after_relaxing_A": {"symbols": ["O", "O", "O", "O", "O", "O", "O", "O", "O", "O", "O", "O", "O", "O", "O", "O", "O", "O", "O", "O", "O", "O", "O", "O", "O", "O", "O", "O", "O", "O", "O", "O", "O", "O", "O", "O", "O", "O", "O", "O", "O", "O", "In", "In", "In", "In", "In", "In", "In", "Al", "Al", "Al", "Al", "Al", "Al", "Al", "Al", "Al", "Al", "Al", "Al", "Al", "Al", "Al", "Al", "Al", "Al", "Al", "Al", "Al", "O", "O", "O", "O", "O", "O", "O", "O", "O", "O", "O", "O", "O", "O", "O", "O", "O", "O", "O", "O", "O", "O", "O", "O", "O", "O", "O", "O", "O", "O", "O", "O", "O", "O", "O", "O", "O", "O", "O", "O", "O", "O", "Ga", "Ga", "Ga", "Ga", "Ga", "Ga", "Ga", "Ga", "Ga", "Ga", "Ga", "Ga", "Ga", "Ga", "Ga", "Ga", "Ga", "Ga", "Ga", "Ga", "Ga", "Ga", "Ga", "Ga", "Ga", "Ga", "Ga", "Ga"], "cell": [[5.714, 0.0, 0.0], [-2.896094, 11.677226, 0.0], [0.0, 0.0, 21.565089]], "positions": [[0.112825, 1.798686, 0.079283], [0.137819, 1.754843, 3.10391], [0.146644, 1.73918, 6.175942], [0.108453, 1.802868, 9.200405], [2.675059, 1.829025, 3.09348], [2.671126, 1.804093, 6.175942], [2.690977, 1.841673, 9.207261], [0.042315, 5.757532, 0.073873], [0.087614, 5.5924, 3.111281], [0.066295, 5.582019, 6.175942], [0.045626, 5.597127, 9.20346], [2.795747, 6.133217, 3.073972], [2.751611, 6.095207, 6.175942], [2.78632, 6.126552, 9.269097], [0.13623, 9.70956, 0.063352], [0.138177, 9.852834, 3.086672], [0.146779, 9.873133, 6.175942], [0.131688, 9.834687, 9.276701], [2.672279, 9.891208, 3.092527], [2.671261, 9.938046, 6.175942], [2.668277, 9.87748, 9.255019], [4.249388, 0.066821, 1.566433], [4.259117, 0.111905, 4.631956], [4.255739, 0.085723, 7.711037], [1.419424, 3.680607, 1.530761], [1.399385, 3.63595, 4.631956], [1.423124, 3.649821, 7.731204], [1.511929, 3.752002, 10.904191], [4.277075, 3.865172, 1.540297], [4.23399, 3.84569, 4.631956], [4.230648, 3.840331, 7.727382], [-1.346216, 7.809008, 1.403175], [-1.416084, 7.831536, 4.631956], [-1.420768, 7.860036, 7.729185], [-1.380421, 7.77084, 10.969029], [1.362174, 7.982012, 1.484685], [1.418521, 8.041276, 4.631956], [1.396056, 8.030816, 7.732849], [-1.444756, 11.608152, 1.612056], [-1.441211, 11.565321, 4.631956], [-1.446352, 11.569062, 7.720914], [-1.432773, 11.579464, 10.746031], [2.94909, 3.954223, -0.035068], [2.892006, 3.983452, 3.071137], [2.877002, 3.947774, 6.175942], [2.919636, 3.991124, 9.30993], [-0.081565, 7.710373, 3.051785], [-0.059096, 7.729451, 6.175942], [-0.105299, 7.702236, 9.320466], [1.285122, 1.752664, 1.587178], [1.27219, 1.703858, 4.631956], [1.293048, 1.724716, 7.700944], [1.496279, 9.908171, 1.584136], [1.545716, 9.973368, 4.631956], [1.53878, 9.942421, 7.704655], [1.498543, 9.890128, 10.764291], [4.263585, 0.979694, 0.05894], [4.261514, 0.985146, 3.091515], [4.266195, 0.977439, 6.175942], [4.259234, 0.978262, 9.230754], [-1.458795, 10.680835, 3.108046], [-1.44829, 10.699787, 6.175942], [-1.462202, 10.665389, 9.234912], [0.027157, 4.756871, 1.546333], [0.001074, 4.697208, 4.631956], [0.006247, 4.678371, 7.698804], [2.835487, 7.01576, 1.522631], [2.816831, 6.980017, 4.631956], [2.813439, 6.994442, 7.719214], [2.812504, 6.946097, 10.851212], [0.142259, 1.877268, 12.336272], [0.141374, 1.946877, 15.418123], [0.141464, 1.890221, 18.492539], [2.691221, 1.976451, 12.360993], [2.70448, 2.01182, 15.418123], [2.691941, 1.996461, 18.49177], [2.690591, 1.832435, 0.078055], [0.040813, 5.827554, 12.349933], [0.015856, 5.795228, 15.418123], [0.046453, 5.83003, 18.477362], [2.776301, 5.896962, 12.279196], [2.802049, 5.881997, 15.418123], [2.804987, 5.893283, 18.51329], [2.774058, 6.037222, 0.071081], [0.130529, 9.7005, 12.293151], [0.113426, 9.665405, 15.418123], [0.118096, 9.681914, 18.496744], [2.627875, 9.821493, 12.276787], [2.676532, 9.730349, 15.418123], [2.664401, 9.736674, 18.513246], [2.639127, 9.818752, 0.079548], [4.251826, 0.056679, 10.746461], [4.239059, 0.047452, 13.883043], [4.250096, 0.043385, 16.954864], [4.246272, 0.087514, 20.094806], [1.551864, 3.822299, 13.886431], [1.561473, 3.826792, 16.954864], [1.50747, 3.776437, 19.950932], [4.171592, 3.832186, 10.967381], [4.121239, 3.915206, 13.899114], [4.124579, 3.891736, 16.954864], [4.205794, 3.871682, 19.880478], [-1.316761, 7.789951, 13.901096], [-1.306673, 7.78549, 16.954864], [-1.277158, 7.793496, 20.017452], [1.359928, 7.95343, 10.884224], [1.268701, 7.864924, 13.881031], [1.256432, 7.850433, 16.954864], [1.261553, 7.886506, 20.040956], [-1.436464, 11.608673, 13.872225], [-1.432191, 11.633841, 16.954864], [-1.435297, 11.593684, 20.041621], [2.91482, 3.949049, 12.401787], [2.944127, 3.973445, 15.418123], [2.931669, 3.959147, 18.451176], [-0.10784, 7.749205, 12.396606], [-0.126221, 7.703781, 15.418123], [-0.114478, 7.732732, 18.474895], [-0.084284, 7.734264, -0.030295], [1.276689, 1.782513, 10.767139], [1.317286, 1.833986, 13.871111], [1.321826, 1.865168, 16.954864], [1.261133, 1.802743, 20.064446], [1.512256, 9.833974, 13.863355], [1.49608, 9.812058, 16.954864], [1.500894, 9.86271, 20.07095], [4.259965, 1.012638, 12.315041], [4.277087, 1.045911, 15.418123], [4.257648, 1.030311, 18.511555], [-1.464367, 10.631558, 12.313003], [-1.459182, 10.631315, 15.418123], [-1.465992, 10.630734, 18.490256], [-1.45764, 10.644918, 0.053366], [-0.011906, 4.767385, 10.855467], [-0.011172, 4.803211, 13.878748], [-0.011134, 4.792702, 16.954864], [0.008054, 4.84664, 20.017662], [2.829935, 6.863095, 13.857562], [2.82904, 6.884524, 16.954864], [2.840854, 6.936257, 20.03324]]}}, "run_times": ["r²SCAN relaxation of a strained layer in the DFT code (20 atoms): 23 s on 16 vCPUs (AMD EPYC).", "r²SCAN bands and permittivity of a strained layer in the DFT code (20 atoms): 120 s on 16 vCPUs (Intel Xeon).", "r²SCAN, HSE06, dielectric-dependent hybrid and spin–orbit levels of a strained layer in the DFT code (20 atoms): 43 s on 16 vCPUs (AMD EPYC).", "r²SCAN relaxation of a strained layer in the DFT code (20 atoms): 25 s on 16 vCPUs (AMD EPYC).", "r²SCAN bands and permittivity of a strained layer in the DFT code (20 atoms): 311 s on 16 vCPUs (AMD EPYC).", "r²SCAN, HSE06, dielectric-dependent hybrid and spin–orbit levels of a strained layer in the DFT code (20 atoms): 132 s on 16 vCPUs (AMD EPYC).", "r²SCAN relaxation of the superlattice (140 atoms): 168 s on 16 vCPUs (Intel Xeon)."]}